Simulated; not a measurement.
{"subject": "A step of wet etching: the Sb–O bond of Sb(OH)₂–OSb(OH)₂, attacked in water by H₂O₂, keeping its O–O bond, with 3 further water molecules", "context": "The cluster is a free molecule that stands for one site of the native oxide of a III–V compound of Sb, with no lattice to hold it. The etchant is met in peroxide baths. Clusters and etchants are crossed systematically, so this needn't be a workable etch, and one step's rate isn't a film's etch rate.", "cluster_smiles": "[OH][Sb]([OH])[O:2][Sb:1]([OH])[OH]", "etchant_smiles": "[OH:3]O", "numbered_atoms": "1 is the centre, 2 leaves it, and 3 or an atom like it attacks. Protons on N, O, S and halogens are free to move, so the names are of the starting forms.", "total_charge": 0, "method": {"search": "A learned potential (OrbMol-v2), with a correction for the solvent that we fitted to DFT, searched at random for the complexes, intermediates and saddles, with protons passing directly or by way of the other molecules. It kept only paths on which the named etchant breaks the named bond, though a water may bind the centre too, and which leave the cluster's other bonds whole. So an attack by another of the molecules, on another bond or on a capping group may be faster. Most of that search ran on a quicker network that we taught to copy the potential, which then refined the lowest. All structures are closed shells, so no path by way of radicals, or of the solid's own electrons and holes, was searched.", "structures_and_vibrations": "B3LYP-D4 in PySCF, in a C-PCM continuum of water with SMD's radii (but at least 2 Å for metals), then converged the lowest candidates, followed each saddle downhill to both its ends by relaxations in short steps, and gave the vibrations, by differences of its forces. Its basis is def2-SVP on H to F, and def2-TZVP on heavier atoms without the main groups' f functions, with diffuse functions on N, chalcogens and halogens. Every structure, vibration and energy here is from DFT or beyond. ", "energies": "Final energies are single points by PySCF, in the def2-TZVPD basis with density fitting, in SMD's continuum of water at 25 °C, with SMD18's radii for Br and I and at least 2 Å for each metal. Elements past Kr have def2's scalar-relativistic core potentials, and there is no other relativity, no spin–orbit coupling and no counterpoise correction. The second continuum is C-PCM, with 1.2 times the van der Waals radii (1.32 Å for H, and at least 2.4 Å for metals) and no surface tensions. The values in a vacuum are on the same structures. There most ions with two or more negative charges don't bind their last electrons, which only the basis holds in. CCSD(T) is a composite estimate of its basis limit in a vacuum, with ωB97M-V's solvation energy added: Hartree–Fock in quadruple zeta, MP2's correlation extrapolated from triple and quadruple zeta (both by PySCF), and Psi4's DLPNO-CCSD(T) less its local MP2 in triple zeta, with its normal cut-offs, but for a tight one on pairs and looser ones on triples. The bases are jun-cc-pV(n+d)Z for H, B to F and Al to Cl, cc-pwCVnZ for the d block, and aug-cc-pwCVnZ less its highest diffuse shell for the heavier p block, with core potentials from Cu on. The d block's outer cores and the heavier p block's d shells are correlated, and other cores are frozen. On 14 small reactions of ours, the local approximation was 0.014 eV (0.6% of their mean size) from canonical CCSD(T) on average, and at most 0.04 eV (3%), and bound every complex a little too weakly.", "charges_and_bond_orders": "Charges, Wiberg's bond orders (both in intrinsic atomic orbitals) and frontier levels are ωB97M-V's in SMD. Atoms are numbered by their lines in that point's own structure, and angles are in degrees.", "free_energies": "A free energy adds to each method's energy the zero-point and thermal terms of a rigid rotor and harmonic oscillator, with Grimme's free-rotor entropy for soft modes, at 1 mol/L. Each state is the lowest arrangement that was found for it, with no symmetry number or entropy of conformers, so values are for one bond. Changes of conformer and of hydrogen bonds, the moves of protons away from an intermediate's centre or within the reactants' and products' complexes, and a metal's uptake of water are all taken to be fast.", "barriers_and_rates": "The barrier is the largest rise in free energy along the path, from the separate reactants, their complex, or any intermediate that is reached before that rise's top. B3LYP-D4, with estimated thermal terms, judges which minima off the path are so reached. But where such a minimum seemed deep enough to raise the barrier, and its way in lay within about 30 kJ/mol of that top, ωB97M-V at 25 °C settles it for all methods. Every method's barrier is along the path that is lowest by ωB97M-V, which needn't be its own lowest. Rates are Eyring's, with no tunnelling or recrossing. The continuum is that of pure water at 25 °C at every temperature, which is a rough stand-in for a hot or concentrated bath, and its own entropy is counted in the energy. Bringing molecules together costs a gas's entropy here, so a barrier from the separate reactants probably grows too fast with temperature, by roughly 15 kJ/mol in 100 K, and these rates give no reliable activation energy."}, "known_errors": "These calculations missed their check against measurements, in every method. On 31 measured rates of molecules in water, ωB97M-V's barriers are 13 kJ/mol (17%) off on average, which is over a hundredfold in rate. It orders 49 of 53 clearly different pairs of molecules' rates rightly, but its differences are about as far off as the measured ones are large. Against 19 etch rates of Si, Ge and their compounds, each taken as one site's barrier, it's 27 kJ/mol (30%) off, and orders only 16 of 21 clear pairs rightly, so it doesn't predict selectivities. Its 22 activation energies are 30 kJ/mol (51%) too low on average. No molecule tested an oxidation, fluoride's attack on Si, or any bond of Si or Ge but Si–O, and nothing tested HfO₂, ZrO₂, a low-k film or any III–V compound but AlN. In our own tests, three new searches in place of the one, with an earlier and less thorough way of following them up, moved 102 barriers by 4 kJ/mol (6%) on average, 13 of them by over 10, and by at most 26. Converging and vibrating the structures again in a triple-zeta basis on every atom moved 21 smaller cases' barriers by 1.2 kJ/mol (1.4%) on average, and by at most 4. The forces leave out the grid's response. Adding it, on a finer grid, moved 34 structures' free energies by 0.3 kJ/mol on average (0.4% of a typical barrier), and by at most 3.", "separate_reactants": {"about": "The zero of every level is the cluster alone at 1 mol/L, and the etchant together with its waters at 1 mol/L, each in the continuum.", "cluster": {"centre": "Sb5", "centre's_charge": 1.59, "centre's_neighbours": [{"atoms": "Sb5–O4", "group": "O(Sb), which leaves", "length_ang": 2.007, "bond_order": 0.71, "charge": -1.02, "hydrogen_bonds_accepted": 0}, {"atoms": "Sb5–O6", "group": "OH", "length_ang": 2.016, "bond_order": 0.71, "charge": -0.96, "hydrogen_bonds_accepted": 0, "angle_from_the_leaving_atom": 95}, {"atoms": "Sb5–O7", "group": "OH", "length_ang": 2.015, "bond_order": 0.71, "charge": -0.96, "hydrogen_bonds_accepted": 0, "angle_from_the_leaving_atom": 95}], "highest_filled_eV": -9.586, "lowest_empty_eV": 0.542}, "etchant_with_its_waters": {"molecules": "H₂O₂ + 3 H₂O", "highest_filled_eV": -10.452}}, "mechanism": "associative: the centre takes a new group, and the bond breaks afterwards", "lowest_path_found": [{"point": "the reactants' complex", "molecules": "Sb₂H₄O₅ + H₂O₂ + 3 H₂O", "free_energy_at_25_C_kJ_per_mol": {"ωB97M-V": 20.0, "PBE0-D3(BJ)": 11.7, "r²SCAN-D4": 8.6, "LC-ωPBE-D3(BJ)": 18.6, "ωB97M-V in C-PCM": 21.8}, "energy_without_thermal_terms_by_ωB97M-V_kJ_per_mol": -47.4, "centre": "Sb5", "centre's_charge": 1.61, "centre's_neighbours": [{"atoms": "Sb5–O4", "group": "O(Sb), which leaves", "length_ang": 1.992, "bond_order": 0.72, "charge": -0.99, "hydrogen_bonds_accepted": 1}, {"atoms": "Sb5–O6", "group": "OH", "length_ang": 2.038, "bond_order": 0.67, "charge": -0.89, "hydrogen_bonds_accepted": 1, "angle_from_the_leaving_atom": 90}, {"atoms": "Sb5–O7", "group": "OH", "length_ang": 2.025, "bond_order": 0.69, "charge": -0.89, "hydrogen_bonds_accepted": 1, "angle_from_the_leaving_atom": 95}]}, {"point": "saddle 1", "what": "Between the two ends of its descents, Sb5–O9 forms, H21 moves from O11 to O4 and H22 moves from O9 to O11.", "unstable_mode_per_cm": "772i", "that_mode_mostly_changes": ["O4–H21", "O11–H21"], "free_energy_at_25_C_kJ_per_mol": {"ωB97M-V": 75.6, "PBE0-D3(BJ)": 60.6, "r²SCAN-D4": 49.5, "LC-ωPBE-D3(BJ)": 74.2, "ωB97M-V in C-PCM": 73.3}, "energy_without_thermal_terms_by_ωB97M-V_kJ_per_mol": 13.8, "centre": "Sb5", "centre's_charge": 1.59, "centre's_neighbours": [{"atoms": "Sb5–O4", "group": "O(Sb), which leaves", "length_ang": 2.094, "bond_order": 0.57, "charge": -0.9, "hydrogen_bonds_accepted": 1}, {"atoms": "Sb5–O6", "group": "OH", "length_ang": 2.096, "bond_order": 0.57, "charge": -0.92, "hydrogen_bonds_accepted": 1, "angle_from_the_leaving_atom": 89}, {"atoms": "Sb5–O7", "group": "OH", "length_ang": 2.015, "bond_order": 0.7, "charge": -0.9, "hydrogen_bonds_accepted": 1, "angle_from_the_leaving_atom": 95}, {"atoms": "Sb5–O9", "group": "O(O)", "length_ang": 2.429, "bond_order": 0.29, "charge": -0.58, "hydrogen_bonds_accepted": 1, "angle_from_the_leaving_atom": 84}], "other_changing_bonds": [{"atoms": "O4–H21", "length_ang": 1.22, "bond_order": 0.42}, {"atoms": "O9–H22", "length_ang": 1.585, "bond_order": 0.17}, {"atoms": "O11–H21", "length_ang": 1.206, "bond_order": 0.42}, {"atoms": "O11–H22", "length_ang": 1.023, "bond_order": 0.67}]}, {"point": "intermediate 1", "what": "an adduct", "molecules": "Sb₂H₆O₇ + 3 H₂O", "free_energy_at_25_C_kJ_per_mol": {"ωB97M-V": 32.3, "PBE0-D3(BJ)": 24.9, "r²SCAN-D4": 16.6, "LC-ωPBE-D3(BJ)": 33.5, "ωB97M-V in C-PCM": 26.5}, "energy_without_thermal_terms_by_ωB97M-V_kJ_per_mol": -31.2, "centre": "Sb5", "centre's_charge": 1.59, "centre's_neighbours": [{"atoms": "Sb5–O4", "group": "OH(Sb), which leaves", "length_ang": 2.421, "bond_order": 0.26, "charge": -0.88, "hydrogen_bonds_accepted": 0}, {"atoms": "Sb5–O6", "group": "OH", "length_ang": 2.019, "bond_order": 0.69, "charge": -0.9, "hydrogen_bonds_accepted": 1, "angle_from_the_leaving_atom": 85}, {"atoms": "Sb5–O7", "group": "OH", "length_ang": 2.043, "bond_order": 0.64, "charge": -0.85, "hydrogen_bonds_accepted": 2, "angle_from_the_leaving_atom": 80}, {"atoms": "Sb5–O8", "group": "O(O)", "length_ang": 2.132, "bond_order": 0.55, "charge": -0.61, "hydrogen_bonds_accepted": 0, "angle_from_the_leaving_atom": 164}]}, {"point": "held point 1", "what": "No lower saddle was found for this part, in which Sb5–O4 breaks. In its place this is the structure relaxed with O4–Sb5 held apart, from which DFT falls to the bonded side when it's let go.", "force_left_on_that_bond_eV_per_ang": 0.06, "free_energy_at_25_C_kJ_per_mol": {"ωB97M-V": 37.7, "PBE0-D3(BJ)": 29.6, "r²SCAN-D4": 21.5, "LC-ωPBE-D3(BJ)": 40.1, "ωB97M-V in C-PCM": 41.8}, "energy_without_thermal_terms_by_ωB97M-V_kJ_per_mol": -23.5, "centre": "Sb5", "centre's_charge": 1.63, "centre's_neighbours": [{"atoms": "Sb5–O4", "group": "OH(Sb), which leaves", "length_ang": 3.648, "bond_order": 0, "charge": -0.92, "hydrogen_bonds_accepted": 0}, {"atoms": "Sb5–O6", "group": "OH", "length_ang": 1.999, "bond_order": 0.75, "charge": -0.92, "hydrogen_bonds_accepted": 0, "angle_from_the_leaving_atom": 166}, {"atoms": "Sb5–O7", "group": "OH", "length_ang": 2.003, "bond_order": 0.72, "charge": -0.9, "hydrogen_bonds_accepted": 1, "angle_from_the_leaving_atom": 82}, {"atoms": "Sb5–O8", "group": "O(O)", "length_ang": 2.092, "bond_order": 0.6, "charge": -0.54, "hydrogen_bonds_accepted": 1, "angle_from_the_leaving_atom": 76}]}, {"point": "the products' complex", "molecules": "SbH₃O₄ + SbH₃O₃ + 3 H₂O", "free_energy_at_25_C_kJ_per_mol": {"ωB97M-V": 26.4, "PBE0-D3(BJ)": 21.0, "r²SCAN-D4": 15.3, "LC-ωPBE-D3(BJ)": 27.9, "ωB97M-V in C-PCM": 38.8}, "energy_without_thermal_terms_by_ωB97M-V_kJ_per_mol": -26.4, "centre": "Sb5", "centre's_charge": 1.65, "centre's_neighbours": [{"atoms": "Sb5–O4", "group": "OH(Sb), which leaves", "length_ang": 4.36, "bond_order": 0, "charge": -0.87, "hydrogen_bonds_accepted": 1}, {"atoms": "Sb5–O6", "group": "OH", "length_ang": 2.019, "bond_order": 0.69, "charge": -0.89, "hydrogen_bonds_accepted": 1}, {"atoms": "Sb5–O7", "group": "OH", "length_ang": 1.981, "bond_order": 0.78, "charge": -0.94, "hydrogen_bonds_accepted": 0}, {"atoms": "Sb5–O8", "group": "O(O)", "length_ang": 2.076, "bond_order": 0.58, "charge": -0.53, "hydrogen_bonds_accepted": 1}], "imaginary_modes_counted_as_real_per_cm": ["44i"]}], "barrier": {"at_25_C_kJ_per_mol": {"ωB97M-V": 75.6, "PBE0-D3(BJ)": 60.6, "r²SCAN-D4": 49.5, "LC-ωPBE-D3(BJ)": 74.2, "ωB97M-V in C-PCM": 73.3}, "range_over_the_methods_kJ_per_mol": 26.1, "that_range_as_percent_of_ωB97M-V's_barrier": 35, "by_ωB97M-V_it_runs": "from the separate reactants to saddle 1", "its_parts_by_ωB97M-V_kJ_per_mol": {"energy_in_a_vacuum": -77.5, "the_continuum": 91.3, "zero_point_energy": 0.3, "thermal_enthalpy": -5.5, "minus_T_times_entropy": 67.1}, "the_same_rise_by_the_structures'_B3LYP-D4_kJ_per_mol": 45.7}, "rates": [{"celsius": 25, "barrier_by_ωB97M-V_kJ_per_mol": 75.6, "log10_of_the_rate_per_second_with_1_mol_per_L_of_etchant": {"ωB97M-V": -0.5, "PBE0-D3(BJ)": 2.2, "r²SCAN-D4": 4.1, "LC-ωPBE-D3(BJ)": -0.2, "ωB97M-V in C-PCM": -0.1}, "log10_of_the_dilute_rate_constant_from_the_separate_reactants_by_ωB97M-V_L_per_mol_s": -0.5}, {"celsius": 80, "barrier_by_ωB97M-V_kJ_per_mol": 88.1, "log10_of_the_rate_per_second_with_1_mol_per_L_of_etchant": {"ωB97M-V": -0.2, "PBE0-D3(BJ)": 2.0, "r²SCAN-D4": 3.7, "LC-ωPBE-D3(BJ)": 0.0, "ωB97M-V in C-PCM": 0.2}}], "net_reaction": {"about": "That bond's reaction with the neutral reagent, between separate molecules in the continuum with no explicit water, each at 1 mol/L but for water, which is pure. Against eight measured equilibria, ωB97M-V's net reactions are 28 kJ/mol (109%) too favourable for the four in which HF replaces a borate's OH, and 6 (47%) off on average for the rest.", "smiles": "OO + [OH][Sb]([OH])[O][Sb]([OH])[OH] >> O[O][Sb]([OH])[OH] + [OH][Sb]([OH])[OH]", "free_energy_at_25_C_kJ_per_mol": {"ωB97M-V": 5.0, "PBE0-D3(BJ)": 6.7, "r²SCAN-D4": -1.7, "LC-ωPBE-D3(BJ)": 10.0, "CCSD(T)": 4.2, "ωB97M-V in C-PCM": 13.8}, "energy_without_thermal_terms_by_ωB97M-V_kJ_per_mol": 26.0}, "other_saddles_or_held_points": {"about": "These are the structures' own B3LYP-D4 energies, with no thermal terms, above the reactants' complex. None is on the paths above.", "list": [{"between": ["an adduct", "an adduct"], "is_a_saddle": true, "energy_kJ_per_mol": 46.8, "changing_bonds_ang": ["Sb–O 2.55", "O–H 1.20", "O–H 1.23"]}, {"between": ["intermediate 1", "an adduct"], "is_a_saddle": true, "energy_kJ_per_mol": 58.2, "changing_bonds_ang": ["O–H 1.26", "O–H 1.64", "O–H 1.17"]}, {"between": ["an adduct", "an adduct"], "is_a_saddle": true, "energy_kJ_per_mol": 60.6, "changing_bonds_ang": ["O–H 1.24", "O–H 1.42", "O–H 1.18", "O–H 1.07"]}, {"between": ["the reactants' complex", "an adduct"], "is_a_saddle": true, "energy_kJ_per_mol": 67.5, "changing_bonds_ang": ["Sb–O 2.47", "O–H 1.40", "O–H 1.08", "O–H 1.23", "O–H 1.19"]}, {"between": ["an adduct", "an adduct"], "is_a_saddle": true, "energy_kJ_per_mol": 70.7, "changing_bonds_ang": ["O–H 1.43", "O–H 1.56", "O–H 1.07", "O–H 1.31", "O–H 1.03", "O–H 1.14"]}]}, "starts_in_the_search": 9461, "series": ["M(OH)₂–OM(OH)₂, in which what changes is the element M", "Sb(OH)₂–OSb(OH)₂ with each etchant"], "structures_ang": {"the separate cluster": ["O -0.974 -0.577 1.499", "Sb 0.594 0.703 1.601", "O -0.220 1.801 0.088", "O 1.659 -0.479 0.419", "Sb 1.257 -1.347 -1.345", "O -0.499 -2.141 -0.751", "O 0.483 0.318 -2.175", "H -1.736 -0.275 2.020", "H 0.125 2.710 0.091", "H -0.848 -1.631 0.017", "H 0.157 0.918 -1.462"], "the reactants' complex": ["O 0.286 -1.352 -1.993", "Sb 1.732 -0.615 -0.790", "O 1.300 -1.970 0.631", "O 0.611 0.883 -0.046", "Sb -1.331 1.325 -0.076", "O -1.140 2.004 -1.989", "O -1.938 -0.528 -0.622", "O -1.443 -2.006 1.513", "O -1.479 -0.953 2.502", "O 1.144 -0.721 3.115", "O -0.169 0.474 -3.994", "O 1.770 1.839 2.228", "H 0.200 -0.788 -2.804", "H 0.338 -2.070 0.812", "H -1.870 2.597 -2.233", "H -1.252 -0.928 -1.218", "H -1.719 -1.508 0.685", "H 1.415 -1.192 2.294", "H 1.381 0.218 2.933", "H -0.523 1.092 -3.302", "H 0.632 0.903 -4.331", "H -0.515 -0.844 2.746", "H 1.217 2.557 2.573", "H 1.352 1.584 1.366"], "saddle 1": ["O 0.587 2.104 -3.019", "Sb 1.458 1.459 -1.348", "O 1.279 -0.512 -1.749", "O -0.296 1.518 -0.286", "Sb -2.168 0.684 -0.716", "O -1.965 1.331 -2.699", "O -1.438 -1.029 -1.488", "O -1.139 -1.825 1.125", "O -1.800 -0.547 1.346", "O 1.631 -1.869 0.631", "O -0.052 1.166 2.090", "O 2.385 0.121 2.286", "H -0.373 1.832 -3.016", "H 0.322 -0.756 -1.815", "H -2.551 2.091 -2.847", "H -1.311 -1.646 -0.735", "H -1.739 -2.462 1.550", "H 1.593 -1.417 -0.247", "H 0.689 -1.925 0.897", "H 0.858 0.778 2.255", "H -0.100 1.429 0.915", "H -0.710 0.387 2.019", "H 2.200 -0.665 1.703", "H 2.642 -0.248 3.145"], "intermediate 1": ["O -1.149 2.902 -0.316", "Sb -2.471 1.452 0.198", "O -1.895 0.318 -1.333", "O -1.074 0.687 1.473", "Sb 1.223 0.057 1.038", "O 1.317 1.767 -0.031", "O 0.285 -1.027 -0.417", "O 3.037 -0.547 0.096", "O 2.895 -0.998 -1.278", "O 2.661 1.485 -2.325", "O -2.059 -1.446 2.792", "O -1.299 -2.955 0.654", "H -1.328 3.734 0.154", "H -1.065 -0.175 -1.101", "H 0.447 2.236 -0.095", "H 0.990 -1.304 -1.041", "H -1.452 -0.048 2.035", "H 2.044 1.507 -3.072", "H 2.107 1.679 -1.519", "H -1.813 -2.079 2.068", "H -1.531 -1.717 3.558", "H 2.883 -0.139 -1.784", "H -2.034 -3.104 0.040", "H -0.719 -2.286 0.207"], "held point 1": ["O 1.746 -1.339 -0.610", "Sb 2.666 -0.817 1.106", "O 1.098 0.169 1.898", "O 3.412 0.741 0.072", "Sb 0.519 2.256 -1.554", "O -1.306 2.732 -2.214", "O -0.023 0.340 -1.766", "O 0.038 2.303 0.481", "O -1.363 2.370 0.825", "O 0.090 -3.419 0.146", "O -2.166 -0.024 -0.189", "O -1.058 -1.577 1.818", "H 1.185 -2.140 -0.448", "H 0.752 0.913 1.341", "H -1.363 3.675 -2.444", "H 0.661 -0.265 -1.360", "H 4.127 1.178 0.564", "H -1.723 1.494 0.521", "H -0.584 -3.679 -0.501", "H -0.381 -2.818 0.781", "H -2.999 -0.038 -0.684", "H -1.438 0.023 -0.867", "H -1.601 -1.107 1.146", "H -0.287 -0.970 1.937"], "the products' complex": ["O -1.058 0.121 -0.827", "Sb -0.942 -1.862 -1.045", "O 0.105 -1.995 0.692", "O 0.801 -1.753 -2.083", "Sb 2.846 1.054 0.553", "O 1.385 1.567 1.849", "O 2.620 -0.898 0.807", "O 1.399 1.214 -0.927", "O 1.957 0.651 -2.142", "O -0.359 -0.305 2.856", "O -2.524 0.823 1.446", "O -2.636 1.453 -2.643", "H -0.163 0.558 -0.788", "H 0.205 -2.918 0.983", "H 1.595 2.387 2.327", "H 1.688 -1.232 0.743", "H 0.716 -2.149 -2.967", "H 1.555 -0.267 -2.151", "H -0.252 -0.972 2.142", "H 0.281 0.397 2.593", "H -2.083 0.632 0.589", "H -1.870 0.470 2.090", "H -3.191 2.045 -2.115", "H -2.075 0.981 -1.982"]}, "run_times": ["search by a learned potential (OrbMol-v2) plus a model of solvation (24 atoms): 497 s on 32 vCPUs (AMD EPYC).", "convergence of saddles, with the descents to their ends, by B3LYP-D4 in C-PCM water, in PySCF, 7 runs (24 atoms): 411 to 767 s each on 8 vCPUs (AMD EPYC, Intel Xeon).", "relaxation of the lowest candidates by B3LYP-D4 in C-PCM water, in PySCF, 3 runs (24 atoms): 434 to 554 s each on 8 vCPUs (AMD EPYC, Intel Xeon).", "vibrations by B3LYP-D4 in C-PCM water, in PySCF, 6 runs (11 to 24 atoms): 110 to 1,279 s each on 16 vCPUs (AMD EPYC, Intel Xeon).", "def2-TZVPD single points in PySCF, in four functionals in SMD water, and in ωB97M-V also in C-PCM and a vacuum, 8 runs (24 atoms): 428 to 706 s each on 8 vCPUs (AMD EPYC).", "search by a learned potential (OrbMol-v2) plus a model of solvation, 2 runs (11 to 13 atoms): 87 to 121 s each on 16 vCPUs (AMD EPYC, Intel Xeon).", "relaxation of the lowest candidates by B3LYP-D4 in C-PCM water, in PySCF, 5 runs (4 to 13 atoms): 19 to 185 s each on 4 vCPUs (AMD EPYC).", "vibrations by B3LYP-D4 in C-PCM water, in PySCF, 4 runs (4 to 13 atoms): 13 to 184 s each on 4 vCPUs (AMD EPYC, Intel Xeon).", "search by a learned potential (OrbMol-v2) plus a model of solvation, 3 runs (4 to 8 atoms): 60 to 117 s each on 4 vCPUs (AMD EPYC).", "def2-TZVPD single points in PySCF, in four functionals in SMD water, and in ωB97M-V also in C-PCM and a vacuum, 5 runs (4 to 13 atoms): 22 to 237 s each on 4 vCPUs (AMD EPYC, Intel Xeon)."]}